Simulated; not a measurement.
{"formula": "Ga2TeSeS", "space_group": "Cc", "property": "band gap", "method": {"name": "HSE06, without phonons or spin–orbit coupling, but for the values that name the coupling", "program": "dft", "known_error": "In our tests on 150 semiconductors to which it gave 1 to 4 eV, HSE06 missed the measured gap by 0.3 eV on average, and was up to about 1 eV too narrow in ionic ones."}, "notes": ["The change that spin–orbit coupling makes to the gap is from HSE06 made self-consistent with it.", "In our tests on 16 gaps under 4 eV, HSE06 with the coupling was 0.2 eV narrower than measured on average, and it can be 1 eV narrower in an ionic crystal."], "values": {"band_gap_eV": 1.95, "gap_type": "direct", "valence_top_at": "Γ", "conduction_bottom_at": "Γ", "least_direct_gap_eV": 1.95, "band_gap_with_spin_orbit_eV": 1.85, "least_direct_gap_with_spin_orbit_eV": 1.85}, "structure": {"cell": {"a": 12.01, "b": 6.633, "c": 7.419, "beta": 119.69}, "sites": [["Ga", "4a", 0, 0.0763, 0], ["Ga", "4a", 0.1477, 0.413, 0.4764], ["Te", "4a", 0.3552, 0.3641, 0.0977], ["Se", "4a", 0.1977, 0.0878, 0.6147], ["S", "4a", 0.031, 0.4132, 0.111]], "relaxed_in": "r²SCAN+rVV10", "starting_structure": "a calculated one from the Open Quantum Materials Database"}, "ground_state": {"method": "r²SCAN+rVV10", "program": "dft", "energy_above_hull_meV_per_atom": 52, "band_gap_eV": 1.45, "band_gap_with_spin_orbit_eV": 1.38, "magnetic_order": "none"}, "run_times": {"this_property": ["HSE06 single point with band energies (10 atoms, 60 k-points, bands at 4 k-points): 87 s on 16 vCPUs (Intel Xeon).", "HSE06 single point (10 atoms, 16 k-points): 8 s on 16 vCPUs (AMD EPYC).", "HSE06+SOC single point (10 atoms, 16 k-points): 98 s on 16 vCPUs (Intel Xeon).", "Together these used 51 vCPU-minutes."]}}